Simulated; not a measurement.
{"formula": "Li2CuP", "space_group": "P6_3/mmc", "property": "orbital make-up of the electronic states", "method": {"name": "r²SCAN, with Löwdin's projections of the states", "program": "our DFT code", "known_error": "In our tests on 61 crystals, our DFT code and VASP agreed within 0.05 eV on a centre and 1 point on a share nine times in ten, but another choice of orbitals often changes a share by 10 to 60% of itself, and typically moves a centre by 0.1 eV, or by 0.3 for an early metal's d and 0.7 for a metal's p."}, "notes": ["Our DFT code projects the states on free atoms' orbitals, made orthogonal by Löwdin's method, and our own script averages over energy, so counts and shares are approximate.", "A shell's centre is the mean energy of the middle 80% of its filled states, over all its element's atoms, and its marks are the means around their 10% and 90% points. Its count includes its share of the bonds, so a formally empty shell has one too.", "Energies are from the Fermi level, and states are counted down to −12 eV, or −17 for P 3p. A shell may have gaps between its marks, so its centre is a mean and needn't be a level. Weight in a distant band can pull a mark far out, and the centre too.", "Densities of states are of both spins, and are converged to about 5%, except beside narrow peaks and in dips. Those at the Fermi level are averaged over about 0.1 eV, so beside a steep edge they take in its tail.", "The rest of the states lies in shells that aren't named, such as most elements' outer s, or in no orbital, as between the atoms. Most metals' empty p shells aren't projected on, so their neighbours' counts and shares take in part of that weight."], "caution": "The crystal's structure or ground state is in some doubt; see the notes after the results.", "values": {"filled_shells": {"Cu 3d": {"electrons_per_atom": 9.8, "centre_eV": -3.49, "lower_mark_eV": -4.7, "upper_mark_eV": -2.2}, "P 3p": {"electrons_per_atom": 4.7, "centre_eV": -3.75, "lower_mark_eV": -5.9, "upper_mark_eV": -1.5}}, "states_at_the_fermi_level_per_eV_per_atom": 0.089, "mean_states_per_eV_per_atom_in_ranges_from_the_fermi_level": {"−1.5 to 0 eV": 0.12, "−0.3 to 0 eV": 0.095, "0 to 0.3 eV": 0.06, "0 to 1.5 eV": 0.086}, "shares_at_the_fermi_level_percent": {"P 3p": 49, "Cu 3d": 21, "the rest": 30}, "states_at_the_fermi_level_per_eV_per_atom_of_its_element": {"Cu 3d": 0.077, "P 3p": 0.17}}, "structure": {"cell": {"a": 3.995, "c": 7.738}, "sites": [["Li", "4f", "1/3", "2/3", 0.585], ["Cu", "2b", 0, 0, 0.25], ["P", "2c", "1/3", "2/3", 0.25]], "relaxed_in": "r²SCAN", "starting_structure": "a measured one from the Crystallography Open Database"}, "ground_state": {"method": "r²SCAN", "program": "our DFT code", "energy_above_hull_meV_per_atom": 0, "magnetic_order": "none"}, "notes_on_the_results": {"notes": ["Within 1.5 eV of the Fermi level the density of states, per eV and atom and averaged over about 0.1 eV, is highest (0.21) at the lower end of that range. Within 1.5 eV of the Fermi level it is lowest (0.040) at +0.30 eV.", "The remaining notes are on the crystal's structure and ground state.", "Learned potentials relaxed some other structures of this formula and put them higher, and DFT didn't calculate them, so one may still be lower."]}, "run_times": {"this_property": ["Our DFT code, r²SCAN single point with density of states (8 atoms, 500 k-points, 3,249-point k-mesh for the density of states): 18 s on 4 vCPUs (AMD EPYC)."]}}